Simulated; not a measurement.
{"formula": "K3AcOs2O9", "space_group": "P-3m1", "property": "magnetic ground state among collinear orders", "method": {"name": "r²SCAN", "program": "dft", "known_error": "On oxides and halides that come out as metals without a U in our tests, it told rightly whether a magnet has a net moment or is an antiferromagnet in 25 of 44, and gave moments to 32 of 38 that have no magnetic order."}, "notes": ["The moments are spins alone, and a site's is that within a sphere whose radius is about 0.4 of its atom's shortest bond. That holds only a third to three quarters of a 4d or 5d ion's spin.", "A label such as O2 counts that element's sites, in the structure's order.", "The values with spin–orbit coupling rest on a further run, with no atom moved and the spins started along c. All the others leave it out.", "Without a U, r²SCAN can turn an insulating oxide or halide with moments into a metal.", "The magnetic orders were compared without spin–orbit coupling, which is strong on Os, and can change which is lowest.", "r²SCAN can give a metal moments that are too large, or that the real one lacks, and can choose the wrong order."], "caution": "Some of these results are doubtful; see the notes after them.", "values": {"magnetic_order": "antiferromagnetic", "kind_of_order_is_decided_in_this_method": true, "net_moment_μB_per_formula_unit": 0.0, "site_moments_μB": {"Os": [0.34, -0.34], "O2": [0.03, -0.03]}, "with_spin_orbit": {"sizes_of_spin_moments_μB": {"Os": 0.33}}, "without_it_on_the_same_k_points": {"sizes_of_spin_moments_μB": {"Os": 0.36}}, "list_of_orders": [{"order": "the ground state's order (spins opposed in all of the Os–Os pairs at 3.95 Å and none at 6.34 Å)", "energy_meV_per_magnetic_atom": -8.4}, {"order": "spins opposed in all of the Os–Os pairs at 3.95 Å and all at 6.34 Å", "energy_meV_per_magnetic_atom": -6.7}, {"order": "spins opposed in 2/3 of the Os–Os pairs at 3.95 Å and 2/3 at 6.34 Å", "energy_meV_per_magnetic_atom": -2.7}, {"order": "spins opposed in 1/3 of the Os–Os pairs at 3.95 Å and 2/3 at 6.34 Å (0.2 μB on Os)", "energy_meV_per_magnetic_atom": -2.1}, {"order": "no moments", "energy_meV_per_magnetic_atom": 0}]}, "structure": {"cell": {"a": 5.754, "c": 7.551}, "sites": [["K", "1a", 0, 0, 0], ["K", "2d", "1/3", "2/3", 0.3006], ["Ac", "1b", 0, 0, 0.5], ["Os", "2d", "1/3", "2/3", 0.8575], ["O", "3e", 0.5, 0, 0], ["O", "6i", 0.182, 0.818, 0.7133]], "relaxed_in": "r²SCAN", "starting_structure": "a calculated one from the Alexandria database"}, "ground_state": {"method": "r²SCAN", "program": "dft", "energy_above_hull_meV_per_atom": 66}, "notes_on_the_results": {"notes": ["By their coarse meshes of k-points, the list's energies can be several meV off.", "Spins are opposed in all of the Os–Os pairs at 3.96 Å. The spins form (001) layers 2.1 to 5.4 Å apart, two up and two down. The pairs that O bridges at over 140° are Os–O–Os at 3.96 Å (180°), all opposed.", "This is the lowest state found from nine collinear starts. The list's distances and energies, per Os, are from rougher runs with fewer k-points, on the structure relaxed from parallel spins. With the two compared states relaxed and with the full k-points, this state lies 5.2 meV per Os below the state without moments."]}}